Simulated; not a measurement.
{"formula": "CsRbGeOSeS", "space_group": "C2/m", "property": "effective masses", "method": {"name": "r²SCAN+rVV10 without spin–orbit coupling or phonons, as the bare bands' conductivity masses, averaged over each edge's carriers at 300 K", "program": "The DFT code and BoltzTraP2 26.3.1", "known_error": "We have no test on bands as narrow as its holes', whose masses depend strongly on the functional, and whose real carriers often hop as small polarons, while in our tests the electrons' masses of 12 semiconductors were 8% off HSE06's."}, "notes": ["A carrier's mass is the harmonic mean over directions.", "The distance to the next band is the least at one k-point, among the states within 0.1 eV of the edge.", "Coordinates of k are in the reciprocal axes of the conventional cell.", "The remaining notes are on the crystal's structure and ground state.", "The gap in r²SCAN+rVV10 is typically 20 to 30% too narrow, by our tests."], "structure": {"cell": {"a": 14.338, "b": 6.925, "c": 9.666, "beta": 129.78}, "sites": [["Cs", "4i", 0.0653, 0, 0.296], ["Rb", "4i", 0.3243, 0, 0.2162], ["Ge", "4i", 0.3936, 0, 0.8334], ["O", "4g", 0, 0.3163, 0], ["Se", "4i", 0.2124, 0, 0.7782], ["S", "4i", 0.3865, 0, 0.6042]], "relaxed_in": "r²SCAN+rVV10", "starting_structure": "a calculated one from the Open Quantum Materials Database"}, "values": {"electron_mass_mₑ": 0.43, "electron_masses_by_direction_mₑ": {"at 4° from a": 0.32, "at 4° from the normal to the ab plane": 0.41, "along b": 0.67}, "electron_density_of_states_mass_mₑ": 0.43, "effective_density_of_conduction_states_at_300_K_per_cm3": 7.1e+18, "conduction_bottom_at": "Γ", "distance_to_the_next_conduction_band_eV": 1.37, "hole_mass_mₑ": 5.0, "hole_masses_by_direction_mₑ": {"along b": 3.4, "at 7° from c": 4.9, "at 7° from the normal to the bc plane": 10}, "hole_density_of_states_mass_mₑ": 7.3, "effective_density_of_valence_states_at_300_K_per_cm3": 4.9e+20, "valence_top_at": "zone-boundary point k = (1, 0, −0.5)", "distance_to_the_next_valence_band_eV": 0.0}, "ground_state": {"method": "r²SCAN+rVV10", "program": "dft", "energy_above_hull_meV_per_atom": 21, "magnetic_order": "none"}, "run_times": {"this_property": ["r²SCAN+rVV10 single point with band energies, 6 runs (12 atoms, 30 k-points): from 7 s (bands at 46 k-points) to 21 s (bands at 320 k-points) on 16 vCPUs, summing to 81 s.", "r²SCAN+rVV10 single point with band energies (12 atoms, 30 k-points, bands at 1 k-point): 10 s on 4 vCPUs (AMD EPYC).", "BoltzTraP2, band interpolation and Boltzmann transport (12 atoms, 7 bands, 612 irreducible k-points): 20 s on 4 vCPUs (Intel Xeon).", "Together these used 24 vCPU-minutes."]}}